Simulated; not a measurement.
{"formula": "HfS3", "space_group": "P2_1/m", "property": "point defect", "of": {"defect": "Hf vacancy"}, "method": {"name": "HSE06 supercell at one k-point, with the atoms held where r²SCAN+rVV10 left them after a search in PBEsol, and corrected for its size", "program": "VASP 6.6.1, with our DFT code for the band gap and the permittivities, and pydefect 0.10.1 for the correction", "known_error": "This sort of defect wasn't checked systematically, but donors' levels deeper than 0.1 eV were 0.3 eV from measured ones on average, and anion vacancies' 0.5 eV."}, "notes": ["Charges from +2 to −4 were calculated, in a supercell of 48 atoms whose images lie 9.7 Å apart. There, at one k-point, VASP relaxed 17 defect structures with PBEsol, and then, with r²SCAN+rVV10, the best at each charge that the defect held. A relaxation stops, often at its first step in the second functional, once it is predicted to gain under 4 meV more in the first or 8 meV in the second, and that gain is counted. One that runs out of steps may have up to 50 meV left. The size correction (after Kumagai and Oba) uses a static permittivity of 5.8 to 14.6 by axis.", "VASP then ran HSE06 on six of the defect's structures and on the perfect cell, with the atoms held. Those are the states that were stable in r²SCAN or might become so, and the hybrid hasn't tested any other charge. The valence-band top is the perfect cell's highest level, moved by r²SCAN's step from its k-point to the true top, and the gap of 2.0 eV is HSE06's by our DFT code. These values leave out spin–orbit coupling, which hardly changes the ground state's gap.", "Only the nearest neighbours are listed, so longer bonds may be left out.", "The remaining notes are on the crystal's structure and ground state.", "The gap in r²SCAN+rVV10 is typically 20 to 30% too narrow, by our tests."], "caution": "Some of these results are doubtful; see the notes after them.", "values": {"host_band_gap_eV": 1.97, "stable_charges": null, "transition_levels": [{"charges": "-1/-2", "above_valence_band_eV": 1.39, "below_conduction_band_eV": 0.58}]}, "structure": {"cell": {"a": 5.104, "b": 3.596, "c": 8.987, "beta": 97.43}, "sites": [["Hf", "2e", 0.2149, 0.25, 0.3453], ["S", "2e", 0.0302, 0.25, 0.8277], ["S", "2e", 0.6233, 0.25, 0.8301], ["S", "2e", 0.7377, 0.25, 0.4466]], "relaxed_in": "r²SCAN+rVV10", "starting_structure": "a calculated one from the Materials Project"}, "ground_state": {"method": "r²SCAN+rVV10", "program": "our DFT code", "energy_above_hull_meV_per_atom": 0, "magnetic_order": "none"}, "notes_on_the_results": {"notes": ["A carrier that is widely spread in r²SCAN isn't shown to be localised in the hybrid. In so small a cell its exchange with itself and the size correction then make its level too deep, so that isn't settled.", "A charge of +1 or +2 isn't counted, since its last carriers may belong to the host, and stay near the defect only in so small a cell. But it may be a real state of the defect.", "As the Fermi level rises through the gap, the defect's charge seems to go from +2 to +1, then −1, then −2. (+2/+1) isn't settled, and came out 0.03 eV above the valence-band top and 1.94 eV below the conduction-band bottom. (+1/−1) isn't settled, and came out 0.35 eV above the valence-band top and 1.62 eV below the conduction-band bottom. It takes more than one electron at once, but there the charge 0 lies 0.07 eV higher, so near that a negative U isn't shown. (−1/−2) lies 1.39 eV above the valence-band top and 0.58 eV below the conduction-band bottom.", "Counting from the valence-band top, the study from r²SCAN+rVV10's energies, in the same gap, has (+2/−1) unsettled at 0.17 eV; (−1/−2) at 1.33 eV. Not all of that study's levels are settled.", "At a charge of +1, with one unpaired electron and 49% of the atoms' spin on five S, its 8 nearest S (at first 2.58 to 2.71 Å away) move by up to 0.5 Å outwards. At a charge of −1, with one unpaired electron and 90% of the atoms' spin on six S, its 8 nearest S (at first 2.58 to 2.71 Å away) move by up to 0.4 Å outwards. At a charge of +2, one S atom nearby moves 1.0 Å away from the site, and then has 1 S at 1.95 Å, while one other S atom moves 0.6 Å towards the site. At a charge of −2, its 8 nearest S (at first 2.58 to 2.71 Å away) move by up to 0.4 Å outwards.", "So near the valence-band top, and at so high a charge, (+2/+1) may not lie in the gap at all, given the error of the correction for the cell's size.", "The study in r²SCAN has these doubts, which the hybrid hasn't tested. Two or more of the vacancy's holes can bond the anions around it in many ways, and the search began from few of those. In our tests on cations' vacancies a wider one lowered some states by over 1 eV, and changed the stable charges of 25 of 38, mostly by adding a positive one low in the gap. So at the charges that hold that many holes the energy may be too high, and a stable charge or a level may be missing or wrong."]}, "run_times": {"this_property": ["Our DFT code, r²SCAN single point, 2 runs (8 atoms): 3 s (60 k-points) and 7 s (252 k-points) on 4 vCPUs (AMD EPYC).", "Our DFT code, r²SCAN single point with band energies, 4 runs (8 atoms): from 4 s (60 k-points, bands at 11 k-points) to 10 s (120 k-points, bands at 4 k-points) on 4 vCPUs, summing to 27 s.", "Our DFT code, HSE06 single point with band energies (8 atoms, 96 k-points, bands at 4 k-points): 96 s on 16 vCPUs (Intel Xeon).", "Our DFT code, r²SCAN DFPT Γ-point phonons, permittivity and Born charges with their ground state (8 atoms, 96 k-points, 640-point k-mesh for the field's response in a reduced basis): 3.9 min on 16 vCPUs (AMD EPYC).", "pydefect, finite-size charge corrections, 25 runs: 2 to 3 s each on 4 vCPUs (Intel Xeon), summing to 52 s.", "Its runs, timed or not, include those on the perfect crystal, and the semilocal search for the defect's structures."]}}